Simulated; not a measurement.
{"formula": "ScNiSb", "space_group": "F-43m", "property": "self-trapping of a carrier as a small polaron", "of": {"carrier": "electron"}, "method": {"name": "r²SCAN supercell at one k-point, searched from several distortions in PBEsol, with the carrier's self-interaction avoided by taking its energy from an orbital of the distorted, neutral cell and its forces from a run with a twentieth of it", "program": "VASP 6.6.1, with our DFT code for the permittivities", "known_error": "In 34 cases in oxides and halides, of which only three were free holes, it agreed with measurement on whether a carrier traps itself."}, "notes": ["A starting distortion around a single atom was calculated for Ni and Sc, and for no other element. The ions of Ni are kept low-spin, and the method hasn't been tested on them.", "The values leave out spin–orbit coupling."], "caution": "The crystal's structure or ground state is in some doubt; see the notes after the results.", "structure": {"cell": {"a": 6.077}, "sites": [["Sc", "4a", 0, 0, 0], ["Ni", "4c", 0.25, 0.25, 0.25], ["Sb", "4b", 0.5, 0.5, 0.5]], "relaxed_in": "r²SCAN", "starting_structure": "a calculated one from the Materials Project"}, "values": {"trapping_energy_eV": 0.0}, "ground_state": {"method": "r²SCAN", "program": "our DFT code", "energy_above_hull_meV_per_atom": 0, "magnetic_order": "none"}, "notes_on_the_results": {"notes": ["The supercell has 48 atoms, and its images lie 10.5 Å apart. In that cell, at one mean-value k-point, away from Γ, VASP relaxed two starting distortions with PBEsol, in which none bound the electron, and then the likeliest of them with r²SCAN. In r²SCAN, at that k-point, the undistorted cell's lowest empty orbital is 60% on Ni, 34% on Sc and 6% on Sb, counting only what lies within spheres about the atoms, which would miss much of it if it is s-like.", "No self-trapped electron was found. From the likeliest starting structure it spread too far to count as localised in both functionals, even when the forces that it exerts on the atoms were artificially increased. So the trapping energy is given as 0. A large polaron, wider than the cell, isn't ruled out.", "The remaining notes are on the crystal's structure and ground state.", "Without spin–orbit coupling, a narrow gap in r²SCAN of a compound of Sb, Te, Hg or Tl can be too wide as well as too narrow."]}, "run_times": {"this_property": ["Our DFT code, r²SCAN single point (3 atoms, 6×6×6 k-mesh): 3 s on 4 vCPUs (Intel Xeon Platinum 8488C).", "Our DFT code, r²SCAN DFPT Γ-point phonons, permittivity and Born charges with their ground state (3 atoms, 7×7×7 k-mesh, further k-points of its own for the field's response): 14 s on 4 vCPUs (AMD EPYC)."]}}